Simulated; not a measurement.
{"material": "amorphous Al₃₁Hf₂₈Ta₂₄Y₁₇ oxide", "family": "amorphous high-κ oxides", "design": {"base": "Hf", "second": "Y", "second_percent": 17, "third": "Ta", "third_percent": 24, "fourth": "Al", "fourth_percent": 31, "nitrogen": 0}, "nominal_atomic_percent": {"Al": 10.76, "Hf": 9.72, "O": 65.28, "Ta": 8.33, "Y": 5.9}, "method": "The learned potential PET-MAD-S 1.6 cooled 6 melts of about 101 atoms (starting temperature 4200 to 4500 K) at 93 to 99 K/ps, with its pressure corrected to DFT's, to 45% of their starting temperature, and then to 300 K in a few ps. r²SCAN+rVV10 then relaxed each glass's atoms and volume at 0 K. Springs kept the hot anions from pairing. So fast a quench leaves more disorder than a real glass has, and the composition may really crystallise or unmix. VASP then calculated the cells in r²SCAN+rVV10 at one k-point, without spin. A cell counts as relaxed if no force is over 0.15 eV/Å. A learned potential proposes how the ions follow a strain or a field, and directions in which it slides are pinned. That can leave one cell's modulus a fifth too high. The moduli are Voigt's averages, an upper bound. Neighbours are counted within 1.32 times the cation's usual distance to its three nearest anions, and their means are over the cations. The mean bond length averages each kind of bond's median. The formation energy is from the elements' crystals and molecules, whose runs had their own cutoff and k-meshes, with no correction. The electrons' responses are plain r²SCAN's. The spectrum is of independent electrons on a finer mesh, with the empty bands raised by HSE06's shift. Tauc's line is fitted where α is 30,000 to 200,000 per cm, and no gap is given where it ends well below the cells' lowest transitions. The index is at 633 nm, from ε∞ in a finite field, with that spectrum's dispersion.", "check_against_measurements": {"summary": "Against measurements on dense films and bulk glasses of oxides and oxynitrides, this method's mean error, and its root-mean-square error in a change, were: density 1% low and 5% (45 cases); Young's modulus 18% low and 21% (29 cases); index 1% high and 3% (34 cases); dielectric constant κ 3% low and 37% (76 cases); Tauc gap 13% low and 23% (31 cases, and 1 with no value). Over amorphous materials of all sorts, they were 1% high and 2% for 50 bond lengths, and 1% high and 13% for 53 coordination numbers. No formation energy or thermal conductivity was compared.", "properties": {"density": {"bar": "met", "least_change_taken_as_resolved": "12%"}, "Young's modulus": {"bar": "missed, with an error in a change of 21% (23% among films), against a bar of 11% and 64% for predicting no change", "least_change_taken_as_resolved": "26%"}, "refractive index": {"bar": "missed, with an error in a change of 4.1% among films, against a bar of 3.5% and 19% for predicting no change", "least_change_taken_as_resolved": "7%"}, "dielectric constant κ": {"bar": "missed, with an error in a change of 37% (45% among films), against a bar of 15% and 90% for predicting no change", "least_change_taken_as_resolved": "57%"}, "Tauc gap": {"bar": "missed, with an error in a change of 23%, against a bar of 9% and 39% for predicting no change", "least_change_taken_as_resolved": "26%"}, "mean bond length": {"bar": "missed, with an error in a change of 2.7% among films, against a bar of 2% and 22% for predicting no change", "least_change_taken_as_resolved": "4%"}, "mean coordination number": {"bar": "missed, with an error in a change of 13% (15% among films), against a bar of 10% and 69% for predicting no change", "least_change_taken_as_resolved": "17%"}}}, "density_g_per_cm3": {"mean": 6.886, "standard_error": 0.097, "cells": 6}, "youngs_modulus_gpa": {"mean": 131.027, "standard_error": 7.518, "cells": 5}, "refractive_index": {"mean": 1.996, "standard_error": 0.014, "cells": 4}, "static_dielectric_constant": {"mean": 16.381, "standard_error": 0.772, "cells": 4}, "tauc_gap_ev": {"mean": 5.052, "standard_error": 0.126, "cells": 4}, "mean_coordination": {"mean": 5.829, "standard_error": 0.083, "cells": 6}, "mean_bond_length_angstrom": {"mean": 2.048, "standard_error": 0.005, "cells": 6}, "formation_energy_ev_per_atom": {"mean": -3.431, "standard_error": 0.008, "cells": 6}, "reuss_lower_bound_on_youngs_modulus_gpa": 122.208, "neighbours": {"Al": {"O": {"number": 4.508, "median_distance_angstrom": 1.803}}, "Hf": {"O": {"number": 6.441, "median_distance_angstrom": 2.107}}, "O": {"Al": {"number": 0.738, "median_distance_angstrom": 1.803}, "Hf": {"number": 0.957, "median_distance_angstrom": 2.107}, "Ta": {"number": 0.776, "median_distance_angstrom": 1.985}, "Y": {"number": 0.627, "median_distance_angstrom": 2.324}}, "Ta": {"O": {"number": 6.039, "median_distance_angstrom": 1.985}}, "Y": {"O": {"number": 6.917, "median_distance_angstrom": 2.324}}}, "spectrum": {"note": "Near and below the gap it includes the defect states that so fast a quench leaves.", "photon_energy_ev": [4.1, 4.6, 5.1, 5.6, 6.1, 6.6, 7.1, 7.6, 8.1], "epsilon_2": [0.0, 0.003, 0.075, 0.381, 1.248, 2.297, 3.24, 3.816, 4.145]}, "notes_on_the_results": {"remarks": ["Cell 2 gave no elastic constants. They came out unstable, which this method's noise can cause.", "HSE06's highest filled and lowest empty levels at Γ, which may be a defect's, lie 4.50, 4.86, 5.22, 5.06 eV apart in the cells. It puts the six levels on each side of the gap 1.12 eV further apart, on average, than r²SCAN does.", "Tauc's line is fitted to the cells' mean r²SCAN spectrum of independent electrons, raised by that much, where α is 30,000 to 200,000 cm⁻¹. α first reaches 10,000 cm⁻¹ at 5.15 eV and 100,000 cm⁻¹ at 5.95 eV.", "The cells' own indices are 2.037, 1.987, 1.972, 1.986, and those cells' mean density is 6.946 g/cm³."]}, "run_times": ["melt and quench on the learned potential PET-MAD-S 1.6 (with VASP's single points, to correct its pressure), 6 runs (98 to 104 atoms): 5,752 to 6,627 s each on 4 vCPUs (AMD EPYC).", "r²SCAN+rVV10 relaxation in VASP, 6 runs (98 to 104 atoms): 399 to 841 s each on 16 vCPUs (AMD EPYC, Intel Xeon).", "r²SCAN response to a field in VASP, 4 runs (98 to 104 atoms): 1,575 to 1,938 s each on 16 vCPUs (AMD EPYC).", "r²SCAN+rVV10 force constants in VASP, 4 runs (98 to 104 atoms): 710 to 1,084 s each on 16 vCPUs (AMD EPYC).", "r²SCAN+rVV10 elastic constants in VASP, 5 runs (98 to 104 atoms): 1,035 to 1,291 s each on 16 vCPUs (AMD EPYC).", "HSE06 levels in VASP, 4 runs (98 to 104 atoms): 269 to 361 s each on 16 vCPUs (AMD EPYC, Intel Xeon).", "r²SCAN optical spectrum in VASP, 4 runs (98 to 104 atoms): 547 to 1,078 s each on 16 vCPUs (AMD EPYC, Intel Xeon).", "r²SCAN+rVV10 elastic constants in VASP, with no result: 1,054 s on 16 vCPUs (AMD EPYC)."]}